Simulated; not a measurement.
{"formula": "Sr3GeTe4", "space_group": "Pmn2_1", "property": "band gap under pressure", "method": {"name": "r²SCAN+rVV10, from cells of slightly less and more volume with the shape and atoms relaxed, at 0 K", "program": "dft", "known_error": "In our tests of r²SCAN on nine mostly stiff crystals without moments, the gap's dE/d ln V was on average 1.0 eV from the measured one and its dE/dP 7 meV per GPa, though a soft crystal's error per GPa can be many times that."}, "notes": ["The slopes leave out spin–orbit coupling, which can change them.", "The remaining notes are on the crystal's structure and ground state.", "The gap in r²SCAN+rVV10 is typically 20 to 30% too narrow, by our tests.", "With spin–orbit coupling a gap in r²SCAN+rVV10 is usually too narrow, so it needn't be nearer the real one than the gap without."], "values": {"gap_slope_with_pressure_meV_per_GPa": -36.4, "gap_slope_with_log_volume_eV": 1.23, "least_direct_gap_slope_with_log_volume_eV": 1.64, "hydrostatic_bulk_modulus_GPa": 33.7}, "structure": {"cell": {"a": 13.083, "b": 6.605, "c": 6.606}, "sites": [["Sr", "2a", 0, 0.2464, 0], ["Sr", "4b", 0.25, 0.2482, 0.4972], ["Ge", "2a", 0, 0.7878, 0.5395], ["Te", "2a", 0, 0.2075, 0.5031], ["Te", "2a", 0, 0.7496, 0.9589], ["Te", "4b", 0.2405, 0.7488, 0.498]], "relaxed_in": "r²SCAN+rVV10", "starting_structure": "a calculated one from the Alexandria database"}, "ground_state": {"method": "r²SCAN+rVV10", "program": "dft", "energy_above_hull_meV_per_atom": 57, "band_gap_eV": 1.84, "band_gap_with_spin_orbit_eV": 1.64, "magnetic_order": "none"}, "notes_on_the_results": {"notes": ["With 2% less and more volume (steps of 0.02 in ln V), and the shape and atoms relaxed, the pressure changes by +0.70 and −0.64 GPa, which is a bulk modulus of 33.7 GPa. Each 1% of volume changes a by 0.31%, b by 0.35% and c by 0.35%.", "The r²SCAN+rVV10 gap changes by −25 meV when squeezed and by +24 meV when stretched, so dE/d ln V is 1.23 eV and dE/dP is −36.4 meV per GPa.", "The least direct gap changes by −33 meV when squeezed and by +32 meV when stretched, so its dE/d ln V is 1.64 eV and its dE/dP is −48.6 meV per GPa."]}, "run_times": {"this_property": ["r²SCAN+rVV10 relaxation in a fixed cell, 6 runs (16 atoms, 64 k-points): from 17 s (1 step) to 40 s (5 steps) on 16 vCPUs (AMD EPYC), summing to 2.6 min.", "r²SCAN+rVV10 single point with band energies, 3 runs (16 atoms, 18 k-points): from 17 s (bands at 29 k-points) to 33 s (bands at 34 k-points) on 16 vCPUs, summing to 67 s.", "Together these used 60 vCPU-minutes."]}}